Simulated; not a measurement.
{"formula": "Ba4Zr3TiO12", "space_group": "P4/mmm", "property": "vacancy", "of": {"defect": "Ti vacancy", "charge": 0}, "method": {"name": "r²SCAN supercell, relaxed in a fixed cell", "program": "dft", "known_error": "In 25 pure metals the vacancy's energy was 0.3 eV from the measured one on average and up to 1.1 eV off, and five vacancies other than O's in compounds with a gap were 0.2 to 1.1 eV too low; no alloy or metallic compound was checked, and of magnetic compounds only two oxides, whose O vacancies were 0.3 and 0.9 eV too high."}, "notes": ["Only the neutral defect was calculated, though in a crystal with a gap a charged one may cost less.", "The remaining notes are on the crystal's structure and ground state.", "The gap in r²SCAN is typically 20 to 30% too narrow, by our tests."], "caution": "Some of these results are doubtful; see the notes after them.", "structure": {"cell": {"a": 4.165, "c": 16.566}, "sites": [["Ba", "2g", 0, 0, 0.1278], ["Ba", "2g", 0, 0, 0.3831], ["Zr", "1c", 0.5, 0.5, 0], ["Zr", "2h", 0.5, 0.5, 0.2546], ["Ti", "1d", 0.5, 0.5, 0.5], ["O", "2e", 0, 0.5, 0.5], ["O", "2f", 0, 0.5, 0], ["O", "2h", 0.5, 0.5, 0.1276], ["O", "2h", 0.5, 0.5, 0.3836], ["O", "4i", 0, 0.5, 0.2544]], "relaxed_in": "r²SCAN", "starting_structure": "a calculated one from the Materials Project"}, "values": {"formation_energy_with_its_atom_put_in_its_element_eV": null, "element_as": null, "change_of_net_moment_muB": null}, "ground_state": {"method": "r²SCAN", "program": "dft", "energy_above_hull_meV_per_atom": 12, "magnetic_order": "none"}, "notes_on_the_results": {"notes": ["Those differ slightly, which adds to the error of any difference between the runs, and can by itself fail a check.", "Its energy isn't settled. The crystal itself has a lower form, into which the defect lets it relax. With the atom put back, the supercell of 100 atoms relaxes to 9 meV per atom under the crystal, or 0.91 eV in all. There Ti has moved furthest, by 0.21 Å, and to within 0.1 Å the space group is Amm2. In a supercell of 100 atoms that repeats every 9.3 Å, the calculation gave 13.46 eV for the vacancy, against ω-Ti (space group P6/mmm, lower in r²SCAN than its usual form). The vacancy is set against the supercell relaxed without it, which lies 0.91 eV under the undistorted crystal. A lone vacancy's energy in this crystal may be very different, so nothing here counts as a value. A learned potential (PET-OMat) finds the crystal itself ready to distort, as DFT does, so DFT started from the undistorted crystal. There was no general search for other minima, and one may be lower. Seven further starting structures for DFT had a new bond or two between the vacancy's anions, or one anion moved into the empty site. One of the first kind gave the lowest form. Its lead over the other forms may include the crystal's own gain."]}, "run_times": {"this_property": ["The learned potential PET-OMat, relaxations of a supercell with a vacancy (99 atoms, 1 defect position): 52 s on 16 vCPUs (AMD EPYC).", "r²SCAN relaxation in a fixed cell, 2 runs (99 atoms, 4 k-points): 6 s (8 steps) and 11 s (spin-polarised, 12 steps) on one H100 GPU.", "r²SCAN relaxation in a fixed cell, 2 runs (99 atoms, 4 k-points, spin-polarised): 81 s (7 steps) and 5.0 min (18 steps) on 16 vCPUs (AMD EPYC).", "r²SCAN relaxation in a fixed cell, 8 runs (4 k-points): from 96 s (99 atoms, 11 steps) to 11 min (99 atoms, 18 steps) on 4 vCPUs, summing to 41 min.", "r²SCAN single point, 15 runs (99 atoms): from 21 s to 5.5 min (both of those: 4 k-points, spin-polarised) on 16 vCPUs, summing to 15 min.", "r²SCAN single point, 6 runs: from 13 s (20 atoms, 60 k-points) to 3.0 min (99 atoms, 4 k-points, spin-polarised) on 4 vCPUs, summing to 10 min.", "r²SCAN single point, 2 runs: 4 s (99 atoms, 4 k-points, spin-polarised) and 5 s (100 atoms, 12 k-points) on one H100 GPU.", "r²SCAN single point, 2 runs (99 atoms, 4 k-points, spin-polarised): 3.3 to 8.0 min each on 16 vCPUs (AMD EPYC).", "Together these used 12 vCPU-hours and 25 s of an H100.", "Its runs, timed or not, include those on the perfect crystal, but not any shared ones behind its element's energy."]}}